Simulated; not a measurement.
{"formula": "WPdB", "space_group": "Cmcm", "property": "electric field gradients and quadrupole couplings", "method": {"name": "r²SCAN", "program": "our DFT code", "known_error": "In our tests on 74 crystals, 83 quadrupole couplings of various elements lay typically 10% from the measured ones, and within 25% four times in five, though small ones can be far off."}, "notes": ["The gradients are for atoms at rest. Vzz is the tensor's principal value of largest size. A coupling is the size of eQVzz/h, for the isotope's tabulated quadrupole moment Q (Stone, IAEA, INDC(NDS)-0833, 2021).", "Spin–orbit coupling is left out, which can move the gradients at and beside W. In our tests it moved some heavy elements' by next to nothing, and Bi's in Bi₂Se₃ by over half.", "The gradient at Pd is what is left of large parts that cancel. In our repeats of gradients over 0.3 × 10²¹ V/m² that passed our other checks, our DFT code's and VASP's sizes differed by over a quarter at 3 of 36 sites of Pd and 12 of 55 of Pt.", "We haven't compared a gradient at W with measurement, so the known error doesn't cover it."], "caution": "Some of these results are doubtful; see the notes after them.", "structure": {"cell": {"a": 3.296, "b": 13.862, "c": 3.111}, "sites": [["W", "4c", 0, 0.0835, 0.25], ["Pd", "4c", 0, 0.3034, 0.25], ["B", "4c", 0, 0.4673, 0.25]], "relaxed_in": "r²SCAN", "starting_structure": "a calculated one, made by putting other elements into a structure from the Materials Project or the Crystallography Open Database and relaxing it with the learned potential PET-OMat"}, "values": {"sites": {"W": {"Vzz_1e21_V_per_m2": 7.26, "asymmetry": 0.07}, "Pd": {"Vzz_1e21_V_per_m2": -1.86, "asymmetry": 0.8, "isotope": "105Pd", "quadrupole_coupling_size_MHz": 29.7, "highest_NQR_line_MHz": 8.11}, "B": {"Vzz_1e21_V_per_m2": 0.26, "asymmetry": 0.5, "Vzz_axis": "along c", "isotope": "11B", "quadrupole_coupling_size_MHz": 0.253, "highest_NQR_line_MHz": 0.131}}}, "ground_state": {"method": "r²SCAN", "program": "our DFT code", "energy_above_hull_meV_per_atom": 68, "magnetic_order": "none"}, "notes_on_the_results": {"notes": ["By Löwdin's projections, B's p orbital along the axis of Vzz holds 0.83 electrons, and the two across it 0.94 each on average. These counts move charge from anions to cations, so they compare only between sites with like neighbours, and to about 0.03 electron. In our tests an imbalance of under 0.2 electron followed the gradient poorly.", "At W and Pd, a coarser mesh of k-points may change the gradient by up to a quarter, or by 0.04 × 10²¹ V/m² where it is small."]}, "run_times": {"this_property": ["Our DFT code, r²SCAN single point with electric field gradients (6 atoms, 5,760 k-points): 15 s on 16 vCPUs (AMD EPYC).", "Our DFT code, r²SCAN single point with electric field gradients (6 atoms, 2,500 k-points): 28 s on 4 vCPUs (AMD EPYC).", "Our DFT code, r²SCAN single point (6 atoms, 1,200 k-points): 18 s on 4 vCPUs (AMD EPYC).", "Together these used 7.1 vCPU-minutes."]}}